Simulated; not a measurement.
{"formula": "C7H3N2NaO6", "space_group": "P3_121", "property": "refractive index and optical absorption", "method": {"name": "r²SCAN+rVV10 by independent particles, moved to HSE06's gap, without excitons, local fields, phonons or spin–orbit coupling", "program": "dft", "known_error": "In our tests on 54 crystals with direct gaps over 1.2 eV, it missed the refractive index measured below the gap by 3% on average, while Abbe numbers were about a quarter too high, and absorption near the edge was often only half the measured."}, "notes": ["The onsets share the error of HSE06's gap. In our tests on 150 semiconductors to which it gave 1 to 4 eV, HSE06 missed the measured gap by 0.3 eV on average, and was up to about 1 eV too narrow in ionic ones.", "The remaining notes are on the crystal's structure and ground state.", "The gap in r²SCAN+rVV10 is typically 20 to 30% too narrow, by our tests."], "structure": {"cell": {"a": 10.642, "c": 6.269}, "sites": [["Na", "3a", 0.1285, 0, "1/3"], ["C", "3b", 0.2, 0, "5/6"], ["C", "3b", 0.3421, 0, "5/6"], ["C", "3b", 0.6066, 0, "5/6"], ["C", "6c", 0.0723, 0.574, 0.3212], ["C", "6c", 0.0732, 0.4443, 0.325], ["O", "6c", 0.0667, 0.1801, 0.316], ["O", "6c", 0.1664, 0.8034, 0.4636], ["O", "6c", 0.1914, 0.6442, 0.6445], ["N", "6c", 0.1491, 0.6813, 0.4882], ["H", "3b", 0.708, 0, "5/6"], ["H", "6c", 0.1307, 0.4228, 0.4488]], "relaxed_in": "r²SCAN+rVV10", "starting_structure": "a measured one from the Crystallography Open Database"}, "values": {"refractive_index_at_long_wavelengths": 1.78, "electronic_permittivity": 3.15, "refractive_index_at_589_nm": 1.83, "refractive_index_at_589_nm_by_polarisation": {"across c": 1.81, "along c": 1.88}, "birefringence_at_long_wavelengths": 0.061, "birefringence_at_589_nm": 0.074, "abbe_number": 19, "onset_of_direct_absorption_at_1_per_μm_eV": 3.77, "onset_above_band_gap_eV": 0.2, "onset_of_direct_absorption_at_10_per_μm_eV": 4.41, "direct_absorption_at_589_nm_per_μm": 0, "efficiency_of_an_ideal_solar_cell_0.5_μm_thick_by_direct_absorption_percent": 0.5}, "ground_state": {"method": "r²SCAN+rVV10", "program": "dft", "energy_above_hull_meV_per_atom": 509, "magnetic_order": "none"}, "notes_on_the_results": {"notes": ["Every transition is moved up by 1.32 eV, which makes the least direct gap 3.60 eV, as in HSE06. The band gap in HSE06 is 3.57 eV, and without phonons nothing is absorbed between the two.", "The transition across r²SCAN+rVV10's least direct gap, at M, is weak: its Kane energy 2|p|²/m is 0.01 eV, as a mean over polarisations (0.00 across c and 0.03 along c). That is summed over the 2 transitions within about 0.03 eV of the lowest. The first transition at that point whose mean Kane energy is 1 eV or more lies 1.53 eV higher.", "Some polarisation reaches 1 per μm at 3.60 eV, and at 3.79 eV all of them do, a spread of 0.19 eV. By axis, it is first reached at 3.79 eV across c and 3.60 eV along c. In between, the strongest absorption falls back to 0.88 per μm, at 3.70 eV.", "Up to 11 eV, the mean ε₂, smoothed by 0.1 eV, has peaks of 3.8 at 5.0 eV, 5.1 at 6.1 eV, 1.8 at 7.6 eV and 1.6 at 9.2 eV."]}, "run_times": {"this_property": ["HSE06 single point with band energies (57 atoms, 18 k-points, bands at 4 k-points): 90 s on 16 vCPUs (AMD EPYC).", "r²SCAN+rVV10 single point with independent-particle optics (57 atoms, 36 k-points, 273 bands, k·p interpolation between the k-points): 58 s on 16 vCPUs (AMD EPYC).", "r²SCAN+rVV10 single point with independent-particle optics (57 atoms, 36 k-points, 1 k-point for the optics, 75 empty bands): 41 s on 16 vCPUs (AMD EPYC).", "Together these used 50 vCPU-minutes."]}}